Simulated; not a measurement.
{"formula": "TaMo", "space_group": "P4/nmm", "property": "relaxed structure and formation energy", "method": {"name": "r²SCAN", "program": "dft", "known_error": "On alloys and other crystals with few anions or none in our tests, it missed measured formation enthalpies by 0.05 eV per atom and volumes by 1.5% on average. Its competing phases and elements may have used any of our builds. Put on one zero, their energies agreed within 0.13 meV per atom in nine of ten, but about one magnetic run in fifty ended in another state."}, "notes": ["A learned potential took the relaxation's first steps, and DFT finished it. No distortion of lower symmetry was looked for, except any that an order of spins or orbitals brings, so the crystal may be unstable against one.", "The values with spin–orbit coupling rest on a further run, with no atom moved. All the others leave it out.", "The hull is built from a list of measured and predicted phases of these elements, in the same method. Most of those were relaxed by a learned potential and then loosely by DFT, which in a few left the potential's cell as it was.", "In our tests the cohesive energies of 22 transition metals missed by 0.4 eV per atom on average, and a compound carries its elements' errors in proportion.", "The states at the Fermi level are averaged over about 0.1 eV.", "A label such as Ta1 counts that element's sites, in the structure's order.", "The formation energy is relative to bcc Ta and bcc Mo."], "caution": "Some of these results are doubtful; see the notes after them.", "structure": {"origin_choice": 2, "cell": {"a": 3.208, "c": 12.957}, "sites": [["Ta", "2c", 0.25, 0.25, 0.0687], ["Ta", "2c", 0.25, 0.25, 0.3134], ["Mo", "2c", 0.25, 0.25, 0.5573], ["Mo", "2c", 0.25, 0.25, 0.8096]], "relaxed_in": "r²SCAN", "before_relaxation": {"source": "a calculated one from the Alexandria database", "space_group": "P4/nmm", "origin_choice": 2, "cell": {"a": 3.225, "c": 13.003}, "sites": [["Ta", "2c", 0.25, 0.25, 0.0686], ["Ta", "2c", 0.25, 0.25, 0.3136], ["Mo", "2c", 0.25, 0.25, 0.5576], ["Mo", "2c", 0.25, 0.25, 0.8098]]}}, "values": {"formation_energy_eV_per_atom": -0.183, "energy_above_hull_meV_per_atom": 15, "cohesive_energy_eV_per_atom": 6.98, "band_gap_eV": 0.0, "states_at_fermi_level_per_eV_per_atom": 0.65, "unenhanced_sommerfeld_coefficient_mJ_per_K2_per_mol_of_atoms": 1.54, "density_g_per_cm3": 13.79, "volume_Å3_per_atom": 16.67, "magnetic_order": "none", "formation_energy_with_spin_orbit_eV_per_atom": -0.19, "band_gap_with_spin_orbit_eV": 0.0, "states_at_fermi_level_with_spin_orbit_per_eV_per_atom": 0.63, "dimensions_of_bonding": 3, "is_polar": false, "nearest_neighbours_Å": {"Mo–Mo": 2.71, "Ta–Mo": 2.76}, "neighbours": {"Ta1": "5 Mo (4 at 2.76 and 1 at 3.36 Å) and 9 Ta (4 at 2.88, 1 at 3.17 and 4 at 3.21 Å)", "Ta2": "9 Mo (4 at 2.77, 4 at 2.82 and 1 at 3.16 Å) and 5 Ta (1 at 3.17 and 4 at 3.21 Å)", "Mo1": "9 Mo (4 at 2.71, 4 at 3.21 and 1 at 3.27 Å) and 5 Ta (4 at 2.82 and 1 at 3.16 Å)", "Mo2": "9 Ta (4 at 2.76, 4 at 2.77 and 1 at 3.36 Å) and 5 Mo (4 at 3.21 and 1 at 3.27 Å)"}, "lowest_mixture_of_other_formulas": [{"formula": "Ta5Mo4", "space_group": "P-3m1", "share_of_atoms": 0.562, "formation_energy_eV_per_atom": -0.185, "structure_is_by_analogy": true}, {"formula": "Ta3Mo4", "space_group": "I4/mmm", "share_of_atoms": 0.438, "formation_energy_eV_per_atom": -0.199, "structure_is_from": "Alexandria"}], "energy_above_that_mixture_meV_per_atom": 8}, "notes_on_the_results": {"notes": ["The crystal lies 15 meV per atom above another structure of this formula, one from OQMD in space group Pm-3m. That structure has a formation energy of −0.199 eV per atom and 16.7 Å³ per atom, and is listed with 2 atoms in its primitive cell. On its own mesh of k-points, that structure's gap is zero in r²SCAN.", "No lower state came from starting with parallel or opposed spins."]}, "run_times": {"relaxation_and_ground_state": ["The learned potential PET-MAD, first guess at the structure, which DFT may not use (8 atoms): 10 s on 4 vCPUs (AMD EPYC).", "r²SCAN single point, 8 runs: from 8 s (8 atoms, 64 k-points, spin-polarised) to 58 s (16 atoms, 128 k-points, spin-polarised, light settings) on 4 vCPUs (Intel Xeon), summing to 3.0 min.", "r²SCAN single point, 2 runs (16 atoms, 128 k-points, spin-polarised, light settings): 12 to 21 s each on 16 vCPUs.", "r²SCAN relaxation (8 atoms, 256 k-points, 6 steps): 16 s on 4 vCPUs (Intel Xeon).", "r²SCAN relaxation (8 atoms, 676 k-points, 4 steps): 11 s on 16 vCPUs (Intel Xeon).", "r²SCAN single point with band energies (8 atoms, 324 k-points, bands at 175 k-points): 36 s on 4 vCPUs (Intel Xeon).", "r²SCAN single point with density of states (8 atoms, 243 k-points, 1,944-point k-mesh for the density of states): 16 s on 4 vCPUs (Intel Xeon).", "r²SCAN+SOC single point with density of states (8 atoms, 243 k-points, 1,944-point k-mesh for the density of states): 34 s on 16 vCPUs (Intel Xeon).", "Together these used 38 vCPU-minutes."]}}